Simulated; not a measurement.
{"formula": "CaMnFeC2", "space_group": "I-4m2", "property": "plasma frequency and Fermi velocity", "method": {"name": "r²SCAN", "program": "The DFT code and BoltzTraP2 26.3.1", "known_error": "In our tests on 28 metals, its plasma frequencies missed the measured ones by 13% in the median and were mostly too high, most of all in the magnets Fe and FeSn, at 1.7 and 2.6 times the measured."}, "notes": ["BoltzTraP2 interpolated the bands from 338 irreducible k-points. The sums over the Fermi surface are at 300 K, without spin–orbit coupling. The plasma frequency is Drude's, unscreened. All electrons are taken to have one mean free path λ, which isn't calculated. Correlations that make electrons heavier are left out.", "These are the figures of the magnetic order that is given, and can change much with that order.", "The remaining notes are on the crystal's structure and ground state.", "r²SCAN puts the magnetic metals Cr, Fe and Co too low in energy beside many of their compounds, so one that has been made can seem unstable, most of all where that element is among its competing phases.", "r²SCAN can give a metal moments that are too large, or that the real one lacks, and can choose the wrong order."], "caution": "The crystal's structure or ground state is in some doubt; see the notes after the results.", "values": {"plasma_frequency_eV": 3.75, "rms_fermi_velocity_1e5_m_per_s": 3.81, "resistivity_times_mean_free_path_1e-16_ohm_m2": 14.8, "lowest_plasma_frequency_eV": 2.77, "highest_plasma_frequency_eV": 4.15, "resistivity_times_mean_free_path_along_best_axis_1e-16_ohm_m2": 11.9, "resistivity_times_mean_free_path_along_worst_axis_1e-16_ohm_m2": 28.6, "spin_polarisation_of_current_percent": 10}, "structure": {"cell": {"a": 3.422, "c": 10.264}, "sites": [["Ca", "2a", 0, 0, 0], ["Mn", "2c", 0, 0.5, 0.25], ["Fe", "2d", 0, 0.5, 0.75], ["C", "4e", 0, 0, 0.3402]], "relaxed_in": "r²SCAN", "starting_structure": "a calculated one from the Alexandria database"}, "ground_state": {"method": "r²SCAN", "program": "dft", "energy_above_hull_meV_per_atom": 148, "magnetic_order": "ferromagnetic", "kind_of_order_is_decided_in_this_method": false}, "notes_on_the_results": {"notes": ["The plasma frequency is 4.15 eV in the ab plane and 2.77 along c, with a root mean square of 3.75.", "The resistivity times λ is 11.9 × 10⁻¹⁶ Ω m² in the ab plane and 28.6 along c, with a harmonic mean of 14.8.", "The mean plasma frequency is 2.78 eV for the majority spin and 2.51 eV for the minority spin, which add in squares. In these sums the two spins have 0.12 and 0.32 states per eV and atom, with root-mean-square velocities of 5.42 and 2.99 × 10⁵ m/s. With one relaxation time, the current's spin polarisation is 10%, in favour of the majority spin.", "The remaining notes are on the crystal's structure and ground state.", "The magnetic order is undecided, since the lowest states are too close to rank with confidence."]}, "run_times": {"this_property": ["r²SCAN single point with band energies (5 atoms, 1,600 k-points, bands at 117 k-points, spin-polarised): 32 s on 4 vCPUs (AMD EPYC).", "r²SCAN single point with band energies, 2 runs (5 atoms, 1,600 k-points, spin-polarised): 15 s (bands at 338 k-points) and 16 s (bands at 320 k-points) on 16 vCPUs (AMD EPYC).", "BoltzTraP2, band interpolation and Boltzmann transport, 2 runs (5 atoms, 9 bands): 8 s (117 irreducible k-points) and 9 s (338 irreducible k-points) on 4 vCPUs (AMD EPYC).", "Together these used 12 vCPU-minutes."]}}